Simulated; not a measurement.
{"fragment": "Al(CH3CH(CH2)CH3)3Br", "formula": "AlC12H27Br", "abbreviations": {"CH3CH(CH2)CH3": "isobutyl, C4H9"}, "face": "Al₃Ti(110)", "about": "Part of a network of reactions for the thermal atomic layer deposition of Al3Ti on itself. The slab was cut from the crystal at rev-vdW-DF2's lattice (a = 3.833, c = 8.610 Å), and is 8.1 Å thick, with its lowest 57% of atoms held and Al outermost. In rev-vdW-DF2 it had the lowest surface energy of 23 endings of 9 low-index faces that aren't polar, each in its smallest cell, at chemical potentials midway between those of the film's equilibria with its two neighbouring solids. In rev-vdW-DF2's tests of this slab with Cl, CO and an adatom, a finer k-mesh than the energies' moved an energy of adsorption by up to 0.03 eV (1.9%), a wider cell (where the site was the same) by 0.007 eV (0.5%), and more held layers by 0.07 eV (4.5%), where the percentages are of those energies' mean size.", "method": "Plane-wave PAW DFT. rev-vdW-DF2 made the structures and vibrations, from starts that learned potentials proposed, and r²SCAN+rVV10, optB88-vdW and RPBE are single points on those structures. optB88-vdW is close kin to rev-vdW-DF2, so their agreement shows little, and RPBE has no dispersion, so it binds large fragments too weakly. A star marks what is adsorbed. Each fragment is alone in its cell on a clean face, where a film that grows is crowded and rough. Energies are electronic, with no zero-point energy unless they say so. The slab is Al88Ti24, with its lowest 64 atoms held, in a cell of 1.87 nm² by 30 Å, with a dipole correction. Its k-mesh is 2×2 shifted for structures and 2×2 shifted for energies, which are extrapolated from a Gaussian smearing of 0.2 eV. Each energy had a search for lower electronic states. rev-vdW-DF2's also tested for a magnet, and the other methods have spin only where it found one. Free molecules and solids were relaxed in rev-vdW-DF2 too, in cells and meshes of their own, and each method has one cutoff for them and the slab. Atoms count as bonded within 1.22 times the sum of their covalent radii plus 0.1 Å, and hollows of different stacking aren't told apart. Wavenumbers are with the slab held still, so by the reduced mass the stretch of a bond to one of its atoms is too low, by up to about half where that atom is much the lighter.", "search": "The learned potential PET-MAD relaxed 64 starts, which were made by docking it at random sites. It then tried 32 changes to the lowest. Another learned potential relaxed 96 more starts. DFT relaxed 4 of the proposed structures.", "known_errors": ["Against 9 binding energies of H, O and small molecules on Ru, Rh and Ir, derived from measurements, the mean absolute error was 0.33 eV (29% of the mean size) in rev-vdW-DF2, 0.49 (43%) in r²SCAN+rVV10, 0.33 (29%) in optB88-vdW and 0.29 (25%) in RPBE. In rev-vdW-DF2, all of them were too strong. RPBE's error is mostly that of NH₃ and two alkanes, which it binds too weakly or not at all. In rev-vdW-DF2, 7 differences between them of over 0.2 eV (0.61 on average) were 25% off, and 100% had the right sign. So rev-vdW-DF2 missed our pass mark (0.2 eV and 25%, with differences under 50% off and 85% right in sign). Trends between faces are barely tested. No measured case had a halogen, a precursor or a large ligand, or was on Mo or a compound.", "In all 26 whole reactions that were checked against tabulated enthalpies (of metal halides, carbonyls and RuO₄), all four methods put the way from the gaseous precursor to the film too far uphill, by a mean 1.6 to 1.9 eV a molecule (47% to 57% of the mean size). Their spread doesn't show this error, and how it's shared among the steps is unknown.", "A random 75 early fragments were searched again, about three times as hard and from another seed. In rev-vdW-DF2 that found a state over 0.1 eV lower (3% of a mean formation energy) in 6 of them, by at most 0.8 eV. The larger ones among them had had about 50 to 65 starts on PET-MAD, where later ones have 112."], "first_starts_that_became_something_else_on_PET-MAD": {"Al(CH3CH(CH2)CH3)3* + Br*": 4, "Al(CH3CH(CH2)CH3)2* + CH3CH(CH2)CH3* + Br*": 3, "Al(CH3CH(CH2)CH3)2Br* + CH3CH(CH2)CH3*": 1, "Al(CH3CH(CH2)CH3)* + 2 CH3CH(CH2)CH3* + Br*": 1}, "formation_energy_eV": {"reaction": "Al(solid) + HBr(g) + 12 CH4(g) → Al(CH3CH(CH2)CH3)3Br* + 11 H2(g)", "rev-vdW-DF2": 5.16, "r²SCAN+rVV10": 6.08, "optB88-vdW": 4.65, "RPBE": 8.76, "range": "4.11 eV, 67% of their mean size (1.43 eV without RPBE)", "signs": "agree"}, "in_rev-vdW-DF2": {"bonded": "Br to 1 Al", "bonds_to_the_slab_Å": {"Br2–Al(s)": [2.53]}, "own_bonds_Å": {"Al1–Br2": 2.58, "Al1–C3": 1.99, "C3–C6": 1.54, "C6–C8": 1.53, "C6–C12": 1.53, "Al1–C16": 2.04, "C16–C19": 1.52, "C19–C21": 1.53, "C19–C25": 1.53, "Al1–C29": 1.99, "C29–C32": 1.54, "C32–C34": 1.53, "C32–C38": 1.53}, "bader_charge_e": -0.92, "bader_charges_e": {"Al1": 2.24, "Br2": -0.81, "C3": -0.66, "C6": 0.08, "C8": 0.02, "C12": 0.01, "C16": -0.65, "C19": 0.08, "C21": 0.02, "C25": 0.02, "C29": -0.66, "C32": 0.09, "C34": 0.01, "C38": 0.03}, "work_function_eV": {"clean": 4.31, "with_it": 4.54}, "largest_move_of_a_slab_atom_Å": 0.12, "poses_and_their_eV_above_it_on_the_structures_mesh": [["Br to 1 Al", 0.0], ["Br to 1 Al", 0.02], ["Br to 1 Al", 0.1], ["Br to 1 Al", 0.22]], "structure_Å": "Al1 0.00 0.00 4.15; Br2 1.46 -1.46 2.60; C3 1.18 1.43 4.87; H4 0.51 2.01 5.53; H5 1.94 1.00 5.54; C6 1.87 2.40 3.87; H7 1.26 2.46 2.94; C8 1.98 3.82 4.42; H9 0.99 4.23 4.67; H10 2.58 3.83 5.34; H11 2.45 4.50 3.69; C12 3.25 1.88 3.48; H13 3.21 0.88 3.02; H14 3.91 1.81 4.36; H15 3.74 2.57 2.76; C16 -1.22 0.71 2.67; H17 -1.58 -0.24 2.20; H18 -0.47 1.22 2.03; C19 -2.38 1.63 3.01; H20 -2.93 1.89 2.05; C21 -3.44 0.96 3.89; H22 -3.79 0.02 3.44; H23 -3.03 0.73 4.88; H24 -4.31 1.62 4.02; C25 -1.92 2.98 3.57; H26 -1.45 2.85 4.56; H27 -1.18 3.45 2.90; H28 -2.77 3.67 3.67; C29 -0.71 -1.37 5.40; H30 -1.65 -0.97 5.84; H31 -0.01 -1.42 6.25; C32 -0.98 -2.81 4.92; H33 -0.03 -3.23 4.54; C34 -1.99 -2.86 3.76; H35 -1.60 -2.34 2.86; H36 -2.21 -3.90 3.47; H37 -2.94 -2.38 4.05; C38 -1.47 -3.71 6.06; H39 -0.75 -3.71 6.90; H40 -2.43 -3.34 6.46; H41 -1.61 -4.75 5.73; Al(s) 0.99 -1.29 0.12"}, "run_times": ["a search for a fragment's poses with the learned potential PET-MAD (153 atoms): 748 s on 16 vCPUs (AMD EPYC).", "relaxations with a learned potential, and not DFT (153 atoms): 32 s on one shared H100.", "rev-vdW-DF2 relaxation of a slab, 5 runs (112 to 153 atoms): 39 to 407 s each on 16 vCPUs (AMD EPYC, Intel Xeon).", "rev-vdW-DF2 single point on a slab, with a search for lower electronic states, 3 runs (112 to 153 atoms): 28 to 368 s each on 16 vCPUs (AMD EPYC).", "r²SCAN+rVV10 single point on a slab, with a search for lower electronic states, 2 runs (112 to 153 atoms): 76 to 201 s each on 16 vCPUs (AMD EPYC, Intel Xeon).", "optB88-vdW single point on a slab, with a search for lower electronic states, 2 runs (112 to 153 atoms): 32 to 153 s each on 16 vCPUs (AMD EPYC, Intel Xeon).", "RPBE single point on a slab, with a search for lower electronic states, 2 runs (112 to 153 atoms): 31 to 43 s each on 16 vCPUs (AMD EPYC).", "rev-vdW-DF2 force constants of an adsorbate by finite differences in the DFT code, 7 runs (153 atoms): 800 to 2,733 s each on 16 vCPUs (AMD EPYC, Intel Xeon)."]}